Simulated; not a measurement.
{"formula": "Cu14GaSi", "space_group": "Amm2", "property": "relaxed structure and formation energy", "method": {"name": "r²SCAN", "program": "dft", "known_error": "On alloys and other crystals with few anions or none in our tests, it missed measured formation enthalpies by 0.05 eV per atom and volumes by 1.5% on average. Its competing phases and elements may have used any of our builds. Put on one zero, their energies agreed within 0.13 meV per atom in nine of ten, but about one magnetic run in fifty ended in another state."}, "notes": ["A learned potential took the relaxation's first steps, and DFT finished it. No distortion of lower symmetry was looked for, except any that an order of spins or orbitals brings, so the crystal may be unstable against one.", "The hull is built from a list of measured and predicted phases of these elements, in the same method. Most of those were relaxed by a learned potential and then loosely by DFT, which in a few left the potential's cell as it was.", "In our tests the cohesive energies of 22 transition metals missed by 0.4 eV per atom on average, and a compound carries its elements' errors in proportion.", "The states at the Fermi level are averaged over about 0.1 eV.", "A label such as Cu1 counts that element's sites, in the structure's order.", "The formation energy is relative to fcc Cu, α-Ga and diamond Si.", "Our list of phases has no other structure of this formula, so none was compared."], "values": {"formation_energy_eV_per_atom": -0.011, "energy_above_hull_meV_per_atom": 42, "cohesive_energy_eV_per_atom": 3.89, "band_gap_eV": 0.0, "states_at_fermi_level_per_eV_per_atom": 0.32, "unenhanced_sommerfeld_coefficient_mJ_per_K2_per_mol_of_atoms": 0.74, "density_g_per_cm3": 8.76, "volume_Å3_per_atom": 11.7, "magnetic_order": "none", "dimensions_of_bonding": 3, "is_polar": true, "nearest_neighbours_Å": {"Cu–Cu": 2.5, "Cu–Ga": 2.53, "Cu–Si": 2.53}, "neighbours": {"Cu1, Cu2 and Cu5": "12 Cu at 2.50 to 2.61 Å [anticuboctahedron]", "Cu3": "11 Cu at 2.50 to 2.59 Å and 1 Ga at 2.58 Å [cuboctahedron]", "Cu4": "11 Cu at 2.53 to 2.59 Å and 1 Si at 2.54 Å [cuboctahedron]", "Cu6": "2 Ga at 2.53 and 2.55 Å, 2 Si at 2.53 and 2.54 Å and 8 Cu at 2.54 to 2.61 Å [anticuboctahedron]", "Cu7": "10 Cu at 2.52 to 2.62 Å, 1 Si at 2.53 Å and 1 Ga at 2.55 Å [cuboctahedron]", "Ga": "10 Cu (2 at 2.53, 6 at 2.55 and 2 at 2.58 Å) and 2 Si at 2.59 Å [anticuboctahedron]", "Si": "10 Cu (6 at 2.53 and 4 at 2.54 Å) and 2 Ga at 2.59 Å [anticuboctahedron]"}, "lowest_mixture_of_other_formulas": [{"formula": "Cu5Ga", "space_group": "P-62m", "share_of_atoms": 0.375, "formation_energy_eV_per_atom": -0.075, "structure_is_by_analogy": true}, {"formula": "Cu4Si", "space_group": "P2_13", "share_of_atoms": 0.312, "formation_energy_eV_per_atom": -0.081, "structure_is_from": "our own calculations"}, {"formula": "Cu", "share_of_atoms": 0.312}], "energy_above_that_mixture_meV_per_atom": 42}, "structure": {"cell": {"a": 8.264, "b": 5.188, "c": 8.73}, "sites": [["Cu", "2a", 0, 0, 0], ["Cu", "2a", 0, 0, 0.4997], ["Cu", "4c", 0.2447, 0, 0.6713], ["Cu", "4c", 0.2501, 0, 0.1719], ["Cu", "4d", 0, 0.2485, 0.2502], ["Cu", "4e", 0.5, 0.2486, 0.5919], ["Cu", "8f", 0.2495, 0.2478, 0.4214], ["Ga", "2b", 0.5, 0, 0.8413], ["Si", "2b", 0.5, 0, 0.3419]], "relaxed_in": "r²SCAN", "before_relaxation": {"source": "a calculated one from the Alexandria database", "space_group": "Amm2", "cell": {"a": 8.309, "b": 5.275, "c": 8.897}, "sites": [["Cu", "2a", 0, 0, 0], ["Cu", "2a", 0, 0, 0.4995], ["Cu", "4c", 0.2449, 0, 0.6706], ["Cu", "4c", 0.2506, 0, 0.1714], ["Cu", "4d", 0, 0.2483, 0.25], ["Cu", "4e", 0.5, 0.2483, 0.5894], ["Cu", "8f", 0.2494, 0.2477, 0.421], ["Ga", "2b", 0.5, 0, 0.8392], ["Si", "2b", 0.5, 0, 0.3397]]}}, "notes_on_the_results": {"notes": ["No lower state came from starting with parallel spins."]}, "run_times": {"relaxation_and_ground_state": ["The learned potential PET-MAD, first guess at the structure, which DFT may not use (16 atoms): 11 s on 4 vCPUs (Intel Xeon).", "r²SCAN single point, 2 runs (16 atoms): 31 s (180 k-points, light settings) and 53 s (48 k-points, spin-polarised) on 4 vCPUs (Intel Xeon).", "r²SCAN single point, 3 runs (16 atoms): from 20 s to 57 s (both of those: 180 k-points, spin-polarised, light settings) on 16 vCPUs (Intel Xeon), summing to 2.1 min.", "r²SCAN relaxation, 2 runs (16 atoms): 29 s (216 k-points, 5 steps) and 1.9 min (1,152 k-points, 6 steps) on 16 vCPUs (Intel Xeon).", "r²SCAN single point with band energies (16 atoms, 256 k-points, bands at 222 k-points): 65 s on 16 vCPUs (Intel Xeon).", "Together these used 97 vCPU-minutes."]}}